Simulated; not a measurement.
{"material": "amorphous SiO₂/largely crystalline HfO₂ with an oxide layer of Ga, at 3.6×10¹⁴ cations/cm²", "family": "thinner and thicker dipole layers between amorphous silica and largely crystalline hafnia", "design": {"dopant": "Ga", "codopant": null, "share": 50, "cations": 4}, "added_cations_1e14_per_cm2": {"Ga": 3.63}, "method": "Learned potentials made this structure. NEP89 quenched the two films, and PET-MAD relaxed them, and then, with every mass set to 25 u, melted the middle of the stack at 5000 K, held it at 3200 K for 4.5 ps, cooled it to 1400 K in 9 ps and then to 100 K, and relaxed it. r²SCAN at 500 eV (PAW, Γ point, dipole correction) then relaxed it for up to 12 steps, towards 0.12 eV/Å. Atoms tagged 0 stayed where the potentials put them, and those tagged 2 moved as one body. The undoped stacks' and crystalline oxides' values were calculated beforehand in the DFT code, with the same PAW files. A threshold shift is the vacuum step of a blank, which is the same stack with a layer of HfO₂, less this stack's. The blank's layer has as many cations as this one. What HSE06 adds to the blank is taken from a blank with eight. No cell was tested for whether bonds still join the silica to the hafnia.", "check_against_measurements": "At this dose the method failed its check. With La, Al and Y, mean shifts from the blank were 0.165 V off, where predicting no shift gives 0.166, though the three came out in the measured order. From the stack with no layer, which wasn't the check's zero, they were 0.05 V off. The measured values were interpolated or scaled from other doses, and the other elements and quantities are unchecked at this one. No measured shift was compared for Ga.", "limits": "There is no silicon channel, gate metal or fixed charge, and the layer was put at the interface by hand. The potentials have no explicit long-range electrostatics. PET-MAD's energies favour large dipoles more than r²SCAN's do, so it probably exaggerates differences between layers. The slab's free faces can set its gap. The melt's height is fixed by an assumed volume for each oxide, which the added thickness mostly repeats.", "note": "This is one small glass. Its step scatters from glass to glass by 0.6 to 1.2 V, depending on the layer, so only the mean of many is a prediction. A state's shares are as the DFT code divides it among the atoms, and another division would give other shares.", "zero_of_the_shifts": "The blank only adds HfO₂ to HfO₂, which should shift nothing, yet its vacuum step lies 0.21 ± 0.05 V from that of the stack with no layer, for an unknown cause. So the zero of these shifts is unsure by about that much, and those from the blank were mostly more negative than the measured ones.", "threshold_shift_of_all_cells_V": {"mean": 0.1, "standard_error": 0.074, "cells": 126, "mean_from_the_stack_with_no_layer": 0.311}, "r2SCAN": {"vacuum_step_hafnia_less_silica_eV": -0.494, "slab_gap_eV": 3.402, "highest_filled_state_shares": {"Si": 0.0, "O": 0.95, "Hf": 0.05, "Ga": 0.0}, "lowest_empty_state_shares": {"Si": 0.08, "O": 0.52, "Hf": 0.01, "Ga": 0.38}, "threshold_shift_V": -1.249, "largest_force_left_eV_per_angstrom": 0.056, "dopants": {"Ga": {"effective_coordination_number": 3.72, "oxygen_bond_angstrom": 1.836, "share_of_its_oxygens_on_Si": 0.71, "share_of_its_oxygens_on_Hf": 0.43}}, "Si_O_Si_bridges": 40, "oxygens_on_one_Si": 16, "O_O_bonds": 0}, "structure_from_the_learned_potentials": {"cell_angstrom": [10.5, 10.5, 28.0], "elements": "Si O O O O O O Si O Si O O Si O Si Si O O O O O O O Si O Si Si Si O Si O O Si O Si O O O Si Si O O O O O O Si Si O O O O O O Si Si O O O O O Si Si O O O O Si O Si O Si O Hf Hf O Hf Hf Hf O O Hf Hf O O Hf Hf O Hf O O O O O O O Hf O Hf Hf O O O Hf O O O O O O Hf O O Hf O O O Hf O O O Hf O O O Hf O Hf O O O O O O O Hf Hf O Hf Hf O O O O O O Ga O Ga Ga O Ga O O", "tags": "0001010101010001011001101010100111000001011010011110001100101100101111101222212122212212112121222111122122112211111112222221122111212121122121111111111111", "positions_angstrom": [[4.192, 7.309, 6.488], [10.113, 2.678, 7.164], [5.676, 0.878, 5.366], [5.94, 5.532, 13.237], [7.445, 2.252, 6.871], [4.294, 9.232, 15.098], [2.158, 2.069, 6.642], [5.846, 9.429, 14.643], [2.629, 6.923, 6.26], [2.919, 3.395, 12.346], [1.363, 6.406, 8.588], [2.321, 7.418, 10.702], [7.486, 5.762, 8.822], [6.693, 7.176, 8.709], [5.198, 10.013, 6.185], [8.726, 1.402, 10.704], [8.448, 8.192, 6.621], [7.892, 5.416, 10.359], [8.548, 7.893, 11.064], [10.499, 6.681, 6.221], [5.989, 3.708, 5.498], [3.333, 4.898, 12.75], [0.193, 8.521, 9.693], [3.377, 1.341, 7.438], [9.583, 10.427, 11.023], [1.363, 6.176, 6.961], [10.436, 2.668, 12.777], [5.959, 2.256, 6.248], [5.948, 0.164, 13.616], [1.162, 3.162, 7.324], [6.44, 9.789, 7.206], [8.836, 6.033, 12.836], [0.959, 7.089, 9.95], [9.428, 2.623, 11.511], [8.837, 1.728, 7.468], [5.156, 6.067, 6.128], [8.263, 9.516, 9.024], [6.666, 4.734, 7.868], [5.213, 7.354, 9.326], [0.247, 4.049, 15.181], [4.788, 8.552, 5.582], [6.295, 2.636, 13.558], [4.965, 6.067, 10.292], [4.737, 2.256, 7.348], [7.394, 1.154, 11.61], [1.644, 3.34, 8.88], [6.424, 5.077, 6.274], [7.101, 1.247, 13.247], [8.363, 0.993, 14.225], [3.631, 2.272, 13.291], [9.724, 3.49, 14.01], [8.926, 6.031, 8.139], [8.643, 1.626, 9.076], [3.774, 10.405, 6.854], [4.864, 2.532, 14.334], [8.937, 6.296, 11.28], [4.245, 7.67, 8.085], [7.83, 5.786, 5.773], [4.687, 8.597, 10.369], [1.404, 4.589, 6.637], [1.041, 0.277, 16.828], [9.242, 9.032, 10.18], [8.938, 6.659, 6.628], [8.978, 0.225, 6.856], [0.336, 1.112, 13.298], [2.813, 1.052, 8.935], [10.472, 6.126, 10.784], [2.224, 2.22, 9.874], [1.062, 1.485, 10.659], [3.369, 8.471, 11.337], [6.626, 8.264, 13.853], [8.029, 9.513, 7.414], [9.563, 7.403, 17.848], [9.655, 1.505, 22.208], [4.407, 9.338, 21.106], [0.908, 7.899, 22.631], [6.156, 1.503, 22.208], [1.138, 2.696, 17.584], [9.655, 6.754, 22.206], [4.196, 6.747, 18.292], [2.657, 8.222, 20.814], [7.905, 9.341, 21.11], [2.656, 6.751, 22.204], [2.71, 8.92, 17.214], [0.903, 5.459, 22.573], [0.906, 4.088, 21.105], [9.777, 5.522, 18.335], [7.901, 5.461, 22.58], [2.513, 0.06, 18.493], [0.791, 9.363, 18.944], [7.907, 2.653, 22.634], [2.532, 9.747, 11.866], [6.156, 2.974, 20.818], [4.377, 9.672, 18.852], [7.907, 7.902, 22.634], [4.405, 7.9, 22.632], [7.904, 4.091, 21.108], [1.297, 8.357, 14.892], [7.946, 8.378, 17.137], [4.487, 3.169, 17.016], [1.295, 6.619, 17.695], [2.656, 2.971, 20.813], [4.404, 2.65, 22.632], [4.662, 8.465, 17.286], [7.901, 0.212, 22.582], [9.644, 0.252, 20.623], [7.982, 4.824, 18.898], [7.905, 6.735, 15.92], [0.908, 2.65, 22.632], [2.652, 0.247, 20.622], [2.684, 5.551, 18.526], [9.497, 1.792, 17.163], [4.378, 3.936, 15.052], [7.367, 6.484, 14.072], [4.958, 1.688, 15.714], [9.465, 9.627, 16.38], [0.948, 2.572, 15.522], [0.906, 9.338, 21.106], [9.655, 8.226, 20.818], [6.151, 0.251, 20.622], [0.903, 0.209, 22.575], [4.406, 4.089, 21.105], [2.653, 5.497, 20.621], [0.848, 1.485, 19.104], [2.695, 4.259, 16.927], [6.156, 6.751, 22.207], [6.15, 5.5, 20.62], [6.085, 5.551, 18.504], [8.163, 9.601, 18.842], [3.731, 6.736, 15.486], [4.406, 0.208, 22.578], [10.119, 4.424, 16.637], [6.157, 8.224, 20.819], [3.056, 1.878, 17.835], [9.644, 5.501, 20.621], [10.01, 0.908, 15.439], [9.8, 0.247, 18.502], [9.656, 2.975, 20.818], [2.656, 1.502, 22.205], [0.81, 8.429, 16.819], [4.406, 5.458, 22.577], [1.256, 5.154, 14.653], [4.415, 4.229, 18.98], [0.894, 4.277, 18.962], [6.071, 4.325, 17.016], [6.413, 7.497, 18.046], [3.025, 8.065, 14.435], [6.398, 9.428, 16.204], [4.665, 5.989, 12.099], [3.019, 5.163, 15.016], [1.312, 3.41, 12.475], [1.01, 0.17, 11.846], [3.843, 7.683, 12.709], [3.293, 2.971, 10.827]]}, "structure_after_r2SCAN": {"cell_angstrom": [10.5, 10.5, 28.0], "elements": "Si O O O O O O Si O Si O O Si O Si Si O O O O O O O Si O Si Si Si O Si O O Si O Si O O O Si Si O O O O O O Si Si O O O O O O Si Si O O O O O Si Si O O O O Si O Si O Si O Hf Hf O Hf Hf Hf O O Hf Hf O O Hf Hf O Hf O O O O O O O Hf O Hf Hf O O O Hf O O O O O O Hf O O Hf O O O Hf O O O Hf O O O Hf O Hf O O O O O O O Hf Hf O Hf Hf O O O O O O Ga O Ga Ga O Ga O O", "tags": "0001010101010001011001101010100111000001011010011110001100101100101111101222212122212212112121222111122122112211111112222221122111212121122121111111111111", "positions_angstrom": [[4.192, 7.309, 6.488], [10.113, 2.678, 7.164], [5.676, 0.878, 5.366], [6.002, 5.438, 13.163], [7.445, 2.252, 6.871], [4.408, 9.16, 15.046], [2.158, 2.069, 6.642], [5.954, 9.344, 14.577], [2.629, 6.923, 6.26], [2.956, 3.362, 12.317], [1.363, 6.406, 8.588], [2.331, 7.418, 10.696], [7.486, 5.762, 8.822], [6.693, 7.176, 8.709], [5.198, 10.013, 6.185], [8.755, 1.378, 10.687], [8.448, 8.192, 6.621], [7.901, 5.412, 10.353], [8.565, 7.879, 11.061], [10.499, 6.681, 6.221], [5.989, 3.708, 5.498], [3.373, 4.86, 12.725], [0.196, 8.508, 9.67], [3.377, 1.341, 7.438], [9.622, 10.408, 11.0], [1.363, 6.176, 6.961], [10.473, 2.642, 12.744], [5.959, 2.256, 6.248], [6.032, 0.061, 13.534], [1.162, 3.162, 7.324], [6.44, 9.789, 7.206], [8.887, 5.997, 12.827], [0.969, 7.088, 9.95], [9.441, 2.6, 11.5], [8.837, 1.728, 7.468], [5.156, 6.067, 6.128], [8.263, 9.516, 9.024], [6.666, 4.734, 7.868], [5.213, 7.354, 9.326], [0.323, 4.016, 15.124], [4.788, 8.552, 5.582], [6.329, 2.56, 13.448], [4.968, 6.056, 10.269], [4.737, 2.256, 7.348], [7.422, 1.083, 11.552], [1.644, 3.34, 8.88], [6.424, 5.077, 6.274], [7.155, 1.177, 13.188], [8.425, 0.952, 14.159], [3.654, 2.216, 13.243], [9.772, 3.468, 13.977], [8.926, 6.031, 8.139], [8.643, 1.626, 9.076], [3.774, 10.405, 6.854], [4.919, 2.469, 14.252], [8.953, 6.283, 11.274], [4.245, 7.67, 8.085], [7.83, 5.786, 5.773], [4.709, 8.6, 10.352], [1.404, 4.589, 6.637], [1.155, 0.259, 16.747], [9.249, 9.017, 10.171], [8.938, 6.659, 6.628], [8.978, 0.225, 6.856], [0.382, 1.088, 13.255], [2.813, 1.052, 8.935], [10.485, 6.117, 10.774], [2.236, 2.223, 9.866], [1.073, 1.481, 10.643], [3.397, 8.456, 11.324], [6.7, 8.148, 13.797], [8.029, 9.513, 7.414], [9.696, 7.354, 17.768], [9.811, 1.46, 22.121], [4.563, 9.294, 21.02], [1.064, 7.854, 22.545], [6.312, 1.458, 22.122], [1.281, 2.646, 17.493], [9.811, 6.71, 22.12], [4.326, 6.691, 18.197], [2.813, 8.177, 20.728], [8.061, 9.296, 21.024], [2.812, 6.706, 22.117], [2.832, 8.887, 17.132], [1.059, 5.414, 22.487], [1.062, 4.043, 21.019], [9.921, 5.482, 18.282], [8.057, 5.416, 22.494], [2.651, 0.024, 18.41], [0.923, 9.33, 18.852], [8.063, 2.608, 22.548], [2.572, 9.742, 11.848], [6.312, 2.929, 20.732], [4.512, 9.621, 18.772], [8.063, 7.858, 22.548], [4.561, 7.855, 22.546], [8.061, 4.046, 21.022], [1.388, 8.323, 14.831], [8.071, 8.331, 17.086], [4.632, 3.121, 16.935], [1.432, 6.573, 17.641], [2.812, 2.926, 20.727], [4.56, 2.605, 22.546], [4.782, 8.406, 17.218], [8.057, 0.167, 22.496], [9.8, 0.207, 20.537], [8.124, 4.774, 18.81], [7.989, 6.661, 15.897], [1.064, 2.605, 22.545], [2.808, 0.202, 20.535], [2.825, 5.491, 18.448], [9.592, 1.742, 17.091], [4.462, 3.874, 14.976], [7.41, 6.366, 14.071], [5.065, 1.627, 15.625], [9.595, 9.568, 16.301], [1.039, 2.541, 15.435], [1.063, 9.293, 21.02], [9.811, 8.181, 20.732], [6.307, 0.206, 20.536], [1.059, 0.164, 22.489], [4.562, 4.044, 21.019], [2.809, 5.452, 20.535], [0.994, 1.447, 19.021], [2.826, 4.211, 16.84], [6.312, 6.707, 22.121], [6.306, 5.455, 20.534], [6.233, 5.506, 18.414], [8.308, 9.547, 18.773], [3.834, 6.67, 15.421], [4.562, 0.164, 22.492], [10.228, 4.376, 16.59], [6.313, 8.18, 20.733], [3.191, 1.83, 17.736], [9.8, 5.456, 20.535], [10.097, 0.858, 15.382], [9.928, 0.224, 18.437], [9.812, 2.931, 20.732], [2.812, 1.457, 22.119], [0.925, 8.382, 16.766], [4.562, 5.413, 22.49], [1.326, 5.13, 14.606], [4.565, 4.178, 18.885], [1.044, 4.222, 18.88], [6.199, 4.306, 16.9], [6.543, 7.46, 18.003], [3.114, 8.015, 14.409], [6.537, 9.373, 16.119], [4.707, 5.952, 12.08], [3.097, 5.103, 14.961], [1.347, 3.384, 12.432], [1.045, 0.144, 11.803], [3.892, 7.644, 12.67], [3.329, 2.956, 10.796]]}, "run_times": ["melt and quench of 2 cells with the learned potential PET-MAD, 64 runs (154 atoms): 1,950 to 4,652 s each on 4 vCPUs (AMD EPYC, Intel Xeon).", "r²SCAN relaxation, 128 runs (154 atoms): 86 to 663 s each on 16 vCPUs (AMD EPYC, Intel Xeon).", "HSE06 single point, 4 runs (154 atoms): 330 to 685 s each on 16 vCPUs (AMD EPYC, Intel Xeon)."]}